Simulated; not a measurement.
{"formula": "Ba3Ir2Sn4", "space_group": "C2/m", "property": "relaxed structure and formation energy", "method": {"name": "r²SCAN", "program": "dft", "known_error": "On alloys and other crystals with few anions or none in our tests, it missed measured formation enthalpies by 0.05 eV per atom and volumes by 1.5% on average. Its competing phases and elements may have used any of our builds. Put on one zero, their energies agreed within 0.13 meV per atom in nine of ten, but about one magnetic run in fifty ended in another state."}, "notes": ["A learned potential took the relaxation's first steps, and DFT finished it. No distortion of lower symmetry was looked for, except any that an order of spins or orbitals brings, so the crystal may be unstable against one.", "The values with spin–orbit coupling rest on a further run, with no atom moved. All the others leave it out.", "The hull is built from a list of measured and predicted phases of these elements, in the same method. Most of those were relaxed by a learned potential and then loosely by DFT, which in a few left the potential's cell as it was.", "In our tests the cohesive energies of 22 transition metals missed by 0.4 eV per atom on average, and a compound carries its elements' errors in proportion.", "The states at the Fermi level are averaged over about 0.1 eV.", "A label such as Ba1 counts that element's sites, in the structure's order.", "The formation energy is relative to bcc Ba, fcc Ir and grey Sn.", "Our list of phases has no other structure of this formula, so none was compared.", "r²SCAN puts grey tin, the reference for Sn, about 0.1 eV per atom too far below white tin, the metal (against the real difference in Mehl et al., arXiv:2010.07168). So a metal's formation energy can be about 0.1 eV too high for each Sn atom, as our fit to measured intermetallics also finds, with a wide scatter. That changes its energy above the hull only where elemental Sn is a competing phase."], "structure": {"cell": {"a": 12.879, "b": 4.735, "c": 9.12, "beta": 102.38}, "sites": [["Ba", "2a", 0, 0, 0], ["Ba", "4i", 0.3969, 0, 0.3103], ["Ir", "4i", 0.2834, 0, 0.6255], ["Sn", "4i", 0.1275, 0, 0.3869], ["Sn", "4i", 0.2876, 0, 0.9168]], "relaxed_in": "r²SCAN", "before_relaxation": {"source": "a calculated one from the Alexandria database", "space_group": "C2/m", "cell": {"a": 12.883, "b": 4.763, "c": 9.176, "beta": 102.01}, "sites": [["Ba", "2a", 0, 0, 0], ["Ba", "4i", 0.396, 0, 0.3082], ["Ir", "4i", 0.2841, 0, 0.6239], ["Sn", "4i", 0.1245, 0, 0.388], ["Sn", "4i", 0.289, 0, 0.9162]]}}, "values": {"formation_energy_eV_per_atom": -0.6, "energy_above_hull_meV_per_atom": 56, "cohesive_energy_eV_per_atom": 4.31, "band_gap_eV": 0.0, "states_at_fermi_level_per_eV_per_atom": 0.53, "unenhanced_sommerfeld_coefficient_mJ_per_K2_per_mol_of_atoms": 1.26, "density_g_per_cm3": 7.77, "volume_Å3_per_atom": 30.18, "magnetic_order": "none", "formation_energy_with_spin_orbit_eV_per_atom": -0.593, "band_gap_with_spin_orbit_eV": 0.0, "states_at_fermi_level_with_spin_orbit_per_eV_per_atom": 0.53, "dimensions_of_bonding": 3, "is_polar": false, "nearest_neighbours_Å": {"Ir–Sn": 2.63, "Ba–Ir": 3.45, "Ba–Sn": 3.56}, "neighbours": {"Ba1": "8 Sn (2 at 3.56, 4 at 3.57 and 2 at 3.94 Å) and 4 Ba at 4.12 Å", "Ba2": "4 Ir (2 at 3.45, 1 at 3.49 and 1 at 4.03 Å), 8 Sn at 3.56 to 3.74 Å and 3 Ba (1 at 3.88 and 2 at 4.12 Å)", "Ir": "4 Sn (1 at 2.63, 2 at 2.64 and 1 at 2.65 Å), 2 Ir at 3.28 Å and 4 Ba (2 at 3.45, 1 at 3.49 and 1 at 4.03 Å)", "Sn1": "3 Ir (1 at 2.63 and 2 at 2.64 Å) and 6 Ba at 3.56 to 3.74 Å", "Sn2": "1 Ir at 2.65 Å, 2 Sn at 3.08 Å and 6 Ba at 3.56 to 3.94 Å"}, "lowest_mixture_of_other_formulas": [{"formula": "Ba3Ir4Sn4", "space_group": "I-43m", "share_of_atoms": 0.407, "formation_energy_eV_per_atom": -0.55, "structure_is_by_analogy": true}, {"formula": "BaSn", "space_group": "Cmcm", "share_of_atoms": 0.296, "formation_energy_eV_per_atom": -0.846, "structure_is_from": "the Materials Project"}, {"formula": "BaIrSn2", "space_group": "Cmcm", "share_of_atoms": 0.296, "formation_energy_eV_per_atom": -0.611, "structure_is_by_analogy": true}], "energy_above_that_mixture_meV_per_atom": 56}, "notes_on_the_results": {"notes": ["No lower state came from starting with parallel or opposed spins."]}, "run_times": {"relaxation_and_ground_state": ["The learned potential PET-MAD, first guess at the structure, which DFT may not use (9 atoms): 9 s on 4 vCPUs (AMD EPYC).", "r²SCAN single point, 4 runs (9 atoms): from 12 s (36 k-points, spin-polarised) to 16 s (144 k-points, light settings) on 4 vCPUs (AMD EPYC), summing to 54 s.", "r²SCAN single point, 8 runs: from 7 s (9 atoms, 120 k-points, spin-polarised, light settings) to 20 s (18 atoms, 72 k-points, spin-polarised, light settings) on 16 vCPUs (AMD EPYC), summing to 1.8 min.", "r²SCAN relaxation (9 atoms, 162 k-points, 8 steps): 19 s on 16 vCPUs (AMD EPYC).", "r²SCAN single point with band energies (9 atoms, 200 k-points, bands at 234 k-points): 18 s on 16 vCPUs (AMD EPYC).", "r²SCAN single point with density of states (9 atoms, 72 k-points, 576-point k-mesh for the density of states): 14 s on 16 vCPUs (AMD EPYC).", "r²SCAN+SOC single point with density of states (9 atoms, 72 k-points, 576-point k-mesh for the density of states): 29 s on 16 vCPUs (AMD EPYC).", "Together these used 54 vCPU-minutes."]}}